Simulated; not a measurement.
{"property": "hyperfine couplings of a paramagnetic defect, as ESR and ENDOR would see them", "host": "4H-SiC", "formula": "SiC", "defect": "B on a site of Si next to an interstitial H", "symbol": "B_Si–H_i", "charge": -1, "spin_S": "1/2", "lies_on": "the hexagonal site of Si", "method": "Every coupling is calculated by DFT, and not measured, in the plane-wave PAW program VASP 6.6.1 (a patched build), with the tensors as in Szász, Hornos, Marsman and Gali (Phys. Rev. B 88, 075202). Each is under its method's name: the screened hybrid HSE06; DD-PBE0, an unscreened hybrid with a share of 1/ε∞ = 0.151 of exact exchange (with ε∞ from r²SCAN in our DFT code); the meta-GGA r²SCAN; or the GGA PBEsol. With less exact exchange a trapped carrier tends to spread further. The cell has 160 sites, on r²SCAN's lattice from our DFT code, with the Γ point alone, a cutoff of 400 eV and the PAW files B, C, H and Si_GW. The starting structure and the spin came from an earlier search over sites, shapes and spins, in r²SCAN and HSE06 in our DFT code. HSE06 relaxed it at that spin, aiming at forces under 0.05 eV/Å. Each method was then made self-consistent at that one structure and spin, from HSE06's orbitals. To show the one k-point's error, which is probably smaller in the hybrids, PBEsol was also run on a 2×2×2 Monkhorst–Pack mesh. The contact term includes VASP's perturbative term for the core's polarisation at B and C, which VASP finds with a GGA's potential in every method. It leaves out the frozen core's polarisation at Si. The calculation is scalar-relativistic, with no spin–orbit coupling, and so has no g shift and no orbital term. It has no vibrations either. Nuclear spins, moments and abundances are from EasySpin's table, after Stone (IAEA INDC(NDS)-0658 and 0650).", "lab_check": "For nuclei other than transition-metal guests' own, the method passed its check against 73 measured couplings of 45 centres: HSE06's median error in a coupling's size was 7%, with 65 within 30%. DD-PBE0's was 7%, r²SCAN's 10% and PBEsol's 19%. HSE06's median error in 16 measured quadrupole couplings' sizes was 8%, and 58 of 71 centres had the point group of their source's model. Signs weren't checked, and many of the measured values were read from abstracts or from others' tables. Another 8 measured centres have no finished calculation.", "known_error": "In tests in HSE06 on a few centres, the largest coupling of the atom with the most spin changed by up to 7% in a cell twice as large (5 centres, in SiC, AlN, Si₃N₄ and HfO₂), by up to 3% with a higher cutoff and finer grids (9 centres), and by under 1% when relaxed further (10). In the first two of those tests, weaker couplings changed by up to 11% and 6%. All of those were at the Γ point. For five more centres in smaller cells of InGaZnO₄, In₂O₃ and ZnO, three of them at a mean-value point, the higher cutoff and finer grids changed none by over 4%. In narrower gaps the spin reaches further, and the errors are larger: for Se⁺ in Si, in PBEsol, 512 sites on a mesh changed the nearest Si's coupling by about 20%, and a weaker one by over a factor of two. Each PAW file was tested on a few small radicals or free ions, against all-electron X2C in PySCF in the same functional, with the coupling's operator by our own code. Each isotope below has VASP's error in a for the worst test with s-like spin, and for the worst with pure p or d spin, whose a comes from polarisation alone, where there was such a test. Those errors are percentages of the all-electron HSE06 value, and a positive one lies on the side away from zero. With p or d spin, much of r²SCAN's and PBEsol's difference from HSE06 in a is this error in the core's treatment, so b and the atoms' spins compare the functionals more fairly. The field gradients weren't tested in that way. Quadrupole couplings of B, Zn, Ga, Ge and In may be somewhat off. Searching 61 defects again, with three times the random moves, found a lower state at 7 of their 183 stable charges (4%).", "definitions": "Couplings are for H = S·A·I, with the state's whole spin S, and include the sign of the isotope's magnetic moment. The isotropic part a is the contact term. The axial part b is half of the dipolar principal value of largest size, so an axial tensor has a + 2b along its axis and a − b across it. At g = 2, 28.0 MHz splits a line by 1 mT. Vzz is the electric field gradient's principal value of largest size, and η is |Vxx − Vyy|/|Vzz|. In the methods other than HSE06, b and Vzz are from the principal values whose axes lie nearest to HSE06's. An atom's spin is the net spin, in electrons, of all the space that is nearer to it than to any other atom, so a vacancy's is shared among its neighbours. The parts by angular momentum are those within its PAW sphere, which misses much of a diffuse orbital and can take in some of a neighbour's. Places are in Å from the defect's middle. They and the axes are in the Cartesian frame of the primitive cell below. A small v is a vacancy.", "structure_in_HSE06": {"in_words": "One H lies between the sites, with 1 C at 1.09 Å. One B lies 0.67 Å from a 4-fold site of Si, with 3 C at 1.66 to 1.67 Å and 1 H at 1.71 Å. Those two atoms are 1.71 Å apart.", "atoms_as_element_x_y_z_spin": ["H 0.00 0.00 0.85 0.03", "B 0.00 0.00 -0.85 0.33", "C 0.00 0.00 1.94 0.03", "C 1.44 0.83 -0.84 0.01", "C -1.44 0.83 -0.85 0.01", "C 0.00 -1.67 -0.84 0.01", "Si 1.55 0.90 2.39 0.00", "Si -1.56 0.89 2.39 0.00", "Si 0.00 -1.79 2.39 0.00", "Si 1.50 0.87 -2.71 0.05", "Si -1.51 0.87 -2.72 0.05", "Si 0.00 -1.74 -2.71 0.05"]}, "spin_on_all_atoms_by_element": {"HSE06": {"B": 0.33, "C": 0.24, "H": 0.03, "Si": 0.39}, "DD-PBE0": {"B": 0.32, "C": 0.25, "H": 0.03, "Si": 0.4}, "r²SCAN": {"B": 0.34, "C": 0.24, "H": 0.03, "Si": 0.39}, "PBEsol": {"B": 0.26, "C": 0.28, "H": 0.03, "Si": 0.43}, "PBEsol on the mesh": {"B": 0.27, "C": 0.29, "H": 0.03, "Si": 0.41}}, "isotopes": {"¹¹B": {"I": "3/2", "γ/2π_MHz/T": 13.663, "Q_barn": 0.04059, "natural_abundance_percent": 80.1, "tests_on_radicals": {"with s-like spin": {"all_electron_a_in_HSE06_MHz": 375, "VASP's_error_percent": {"HSE06": 1, "r²SCAN": 2, "PBEsol": 4}}, "with pure p spin": {"all_electron_a_in_HSE06_MHz": -22.0, "VASP's_error_percent": {"HSE06": 99, "r²SCAN": -81, "PBEsol": 5}}, "VASP's_error_in_b_in_HSE06_percent": 2}}, "¹H": {"I": "1/2", "γ/2π_MHz/T": 42.577, "natural_abundance_percent": 99.9885, "tests_on_radicals": {"with s-like spin": {"all_electron_a_in_HSE06_MHz": 1440, "VASP's_error_percent": {"HSE06": 0, "r²SCAN": 1, "PBEsol": 0}}}}, "¹³C": {"I": "1/2", "γ/2π_MHz/T": 10.708, "natural_abundance_percent": 1.07, "tests_on_radicals": {"with s-like spin": {"all_electron_a_in_HSE06_MHz": 288, "VASP's_error_percent": {"HSE06": 1, "r²SCAN": 9, "PBEsol": 5}}, "with pure p spin": {"all_electron_a_in_HSE06_MHz": 83.2, "VASP's_error_percent": {"HSE06": 5, "r²SCAN": 40, "PBEsol": 19}}, "VASP's_error_in_b_in_HSE06_percent": 3}}, "²⁹Si": {"I": "1/2", "γ/2π_MHz/T": -8.465, "natural_abundance_percent": 4.6832, "tests_on_radicals": {"with s-like spin": {"all_electron_a_in_HSE06_MHz": -416, "VASP's_error_percent": {"HSE06": 1, "r²SCAN": -5, "PBEsol": 2}}, "with pure p spin": {"all_electron_a_in_HSE06_MHz": -145, "VASP's_error_percent": {"HSE06": 3, "r²SCAN": -15, "PBEsol": 8}}, "VASP's_error_in_b_in_HSE06_percent": -1}}}, "about_the_shells": "No symmetry was imposed on the runs. The approximate point group has those of the crystal's operations that keep the nearby atoms within 0.07 Å (0.2 Å in a flexible network, if its bonds match), and the main spins and their couplings within 15%, in HSE06 or on a mesh if one was run. Spins and tensors are averaged over it, since the supercell and its k-point often have less symmetry than the defect. Where they split like nuclei by more than that, the group found is too low. A shell is the nuclei of one element that lie about as far from the defect's middle and whose principal values match within about 5% of the largest, by symmetry or by chance. Its values are their mean, and its place, neighbours and axis are those of one of them. Only the defect's own atoms, those with the most spin and the most strongly coupled are given, and none that lies nearly as close to the defect's image in the next cell. The values are for one frozen structure, whose spin can be gathered on fewer atoms than ESR finds. A real centre that hops or tunnels between like distortions shows their average, and one on another of the host's sites may differ.", "approximate_point_group": "C3v", "shells": [{"nucleus": "¹¹B", "count": 1, "role": "the defect's own and the one with the most spin in HSE06", "place_Å": "0.00 0.00 -0.85", "neighbours": "3 C at 1.66 to 1.67 Å and 1 H at 1.71 Å", "spin_on_each_atom": {"HSE06": 0.333, "DD-PBE0": 0.316, "r²SCAN": 0.34, "PBEsol": 0.263, "PBEsol on the mesh": 0.269}, "spin_in_its_sphere_in_HSE06": {"s": 0.018, "p": 0.183}, "isotropic_a_MHz": {"HSE06": 51.0, "DD-PBE0": 47.7, "r²SCAN": 81.2, "PBEsol": 39.1, "PBEsol on the mesh": 36.7}, "core's_part_of_a_in_HSE06_MHz": -33.4, "axial_b_MHz": {"HSE06": 24.2, "DD-PBE0": 23.2, "r²SCAN": 25.6, "PBEsol": 19.2, "PBEsol on the mesh": 19.9}, "principal_values_in_HSE06_MHz": [99.4, 26.8, 26.8], "axis_of_b_in_HSE06": "0.00 0.00 1.00", "quadrupole_coupling_eQVzz/h_MHz": {"HSE06": 1.61, "DD-PBE0": 1.66, "r²SCAN": 1.48, "PBEsol": 1.81, "PBEsol on the mesh": 1.74}, "η_in_HSE06": 0.0}, {"nucleus": "¹H", "count": 1, "role": "the defect's own", "place_Å": "0.00 0.00 0.85", "from_the_nearest_atom_with_the_most_spin_Å": 1.71, "neighbours": "1 C at 1.09 Å", "spin_on_each_atom": {"HSE06": 0.033, "DD-PBE0": 0.031, "r²SCAN": 0.033, "PBEsol": 0.027, "PBEsol on the mesh": 0.029}, "spin_in_its_sphere_in_HSE06": {"s": -0.003, "p": 0.005}, "isotropic_a_MHz": {"HSE06": -13.7, "DD-PBE0": -11.4, "r²SCAN": -15.3, "PBEsol": -5.13, "PBEsol on the mesh": -5.39}, "axial_b_MHz": {"HSE06": 10.7, "DD-PBE0": 10.1, "r²SCAN": 11.5, "PBEsol": 8.26, "PBEsol on the mesh": 8.8}, "principal_values_in_HSE06_MHz": [-24.4, -24.4, 7.72], "axis_of_b_in_HSE06": "0.00 0.00 1.00"}, {"nucleus": "¹³C", "count": 1, "place_Å": "0.00 0.00 1.94", "from_the_nearest_atom_with_the_most_spin_Å": 2.8, "neighbours": "1 H at 1.09 Å and 3 Si at 1.85 Å", "spin_on_each_atom": {"HSE06": 0.027, "DD-PBE0": 0.025, "r²SCAN": 0.028, "PBEsol": 0.022, "PBEsol on the mesh": 0.024}, "spin_in_its_sphere_in_HSE06": {"s": 0.004, "p": 0.018}, "isotropic_a_MHz": {"HSE06": 29.4, "DD-PBE0": 27.6, "r²SCAN": 30.7, "PBEsol": 23.0, "PBEsol on the mesh": 22.2}, "core's_part_of_a_in_HSE06_MHz": -3.12, "axial_b_MHz": {"HSE06": 3.35, "DD-PBE0": 3.23, "r²SCAN": 3.56, "PBEsol": 2.79, "PBEsol on the mesh": 3.08}, "principal_values_in_HSE06_MHz": [36.1, 26.1, 26.1], "axis_of_b_in_HSE06": "0.00 0.00 1.00"}, {"nucleus": "¹³C", "count": 3, "place_Å": "3.07 1.77 -3.34", "from_the_nearest_atom_with_the_most_spin_Å": 4.33, "neighbours": "4 Si at 1.88 to 1.91 Å", "spin_on_each_atom": {"HSE06": 0.017, "DD-PBE0": 0.017, "r²SCAN": 0.017, "PBEsol": 0.017, "PBEsol on the mesh": 0.017}, "spin_in_its_sphere_in_HSE06": {"s": 0.004, "p": 0.008}, "isotropic_a_MHz": {"HSE06": 28.2, "DD-PBE0": 28.4, "r²SCAN": 28.5, "PBEsol": 28.8, "PBEsol on the mesh": 25.8}, "core's_part_of_a_in_HSE06_MHz": -0.88, "axial_b_MHz": {"HSE06": 1.4, "DD-PBE0": 1.37, "r²SCAN": 1.41, "PBEsol": 1.28, "PBEsol on the mesh": 1.34}, "principal_values_in_HSE06_MHz": [31.0, 26.9, 26.8], "axis_of_b_in_HSE06": "-0.64 -0.37 0.67"}, {"nucleus": "²⁹Si", "count": 3, "place_Å": "1.50 0.87 -2.71", "from_the_nearest_atom_with_the_most_spin_Å": 2.55, "neighbours": "4 C at 1.87 to 1.91 Å", "spin_on_each_atom": {"HSE06": 0.05, "DD-PBE0": 0.049, "r²SCAN": 0.048, "PBEsol": 0.045, "PBEsol on the mesh": 0.043}, "spin_in_its_sphere_in_HSE06": {"s": 0.003, "p": 0.004, "d": 0.013}, "isotropic_a_MHz": {"HSE06": -26.7, "DD-PBE0": -26.6, "r²SCAN": -26.4, "PBEsol": -27.1, "PBEsol on the mesh": -24.5}, "axial_b_MHz": {"HSE06": -1.93, "DD-PBE0": -1.9, "r²SCAN": -1.88, "PBEsol": -1.76, "PBEsol on the mesh": -1.71}, "principal_values_in_HSE06_MHz": [-30.5, -25.1, -24.4], "axis_of_b_in_HSE06": "0.83 0.48 0.27"}, {"nucleus": "¹³C", "count": 3, "place_Å": "-3.08 -1.78 -0.82", "from_the_nearest_atom_with_the_most_spin_Å": 3.55, "neighbours": "4 Si at 1.88 to 1.89 Å", "spin_on_each_atom": {"HSE06": 0.003, "DD-PBE0": 0.003, "r²SCAN": 0.003, "PBEsol": 0.004, "PBEsol on the mesh": 0.004}, "spin_in_its_sphere_in_HSE06": {"s": 0.002}, "isotropic_a_MHz": {"HSE06": 17.5, "DD-PBE0": 18.9, "r²SCAN": 17.2, "PBEsol": 23.4, "PBEsol on the mesh": 21.8}, "core's_part_of_a_in_HSE06_MHz": 0.58, "axial_b_MHz": {"HSE06": 0.23, "DD-PBE0": 0.22, "r²SCAN": 0.21, "PBEsol": 0.18, "PBEsol on the mesh": 0.23}, "principal_values_in_HSE06_MHz": [18.0, 17.4, 17.2], "axis_of_b_in_HSE06": "0.86 0.50 -0.13"}, {"nucleus": "²⁹Si", "count": 6, "place_Å": "1.50 -2.62 -0.20", "from_the_nearest_atom_with_the_most_spin_Å": 3.09, "neighbours": "4 C at 1.88 to 1.91 Å", "spin_on_each_atom": {"HSE06": 0.018, "DD-PBE0": 0.019, "r²SCAN": 0.019, "PBEsol": 0.02, "PBEsol on the mesh": 0.018}, "spin_in_its_sphere_in_HSE06": {"s": 0.001, "p": 0.004, "d": 0.002}, "isotropic_a_MHz": {"HSE06": -8.85, "DD-PBE0": -8.11, "r²SCAN": -10.7, "PBEsol": -6.5, "PBEsol on the mesh": -6.91}, "axial_b_MHz": {"HSE06": -1.68, "DD-PBE0": -1.68, "r²SCAN": -1.82, "PBEsol": -1.59, "PBEsol on the mesh": -1.51}, "principal_values_in_HSE06_MHz": [-12.2, -7.35, -7.0], "axis_of_b_in_HSE06": "0.99 0.01 -0.14"}, {"nucleus": "²⁹Si", "count": 3, "place_Å": "-3.07 -1.77 2.33", "from_the_nearest_atom_with_the_most_spin_Å": 4.77, "neighbours": "4 C at 1.88 to 1.89 Å", "spin_on_each_atom": {"HSE06": 0.002, "DD-PBE0": 0.002, "r²SCAN": 0.002, "PBEsol": 0.003, "PBEsol on the mesh": 0.003}, "spin_in_its_sphere_in_HSE06": {"s": 0.001, "d": 0.001}, "isotropic_a_MHz": {"HSE06": -9.88, "DD-PBE0": -10.6, "r²SCAN": -10.2, "PBEsol": -12.3, "PBEsol on the mesh": -12.4}, "axial_b_MHz": {"HSE06": 0.1, "DD-PBE0": 0.09, "r²SCAN": 0.12, "PBEsol": 0.07, "PBEsol on the mesh": 0.06}, "principal_values_in_HSE06_MHz": [-9.99, -9.95, -9.68], "axis_of_b_in_HSE06": "0.41 0.24 0.88"}], "agreement_between_methods": {"about": "Each is against HSE06. The overlap is 1 − Σ|s − s′|/Σ(|s| + |s′|) over all atoms, and is 1 where their spins are the same. The counts and the mean are over the shells above that have a principal value of 5 MHz or more in HSE06, and the mean is of the changes' sizes, in the principal value whose axis lies nearest to that of HSE06's largest.", "DD-PBE0": {"overlap_of_the_atoms'_spins": 0.98, "shells_with_the_same_sign_of_a": "8 of 8", "same_strongest_shell": true, "mean_change_in_the_largest_principal_value_percent": 6}, "r²SCAN": {"overlap_of_the_atoms'_spins": 0.98, "shells_with_the_same_sign_of_a": "8 of 8", "same_strongest_shell": true, "mean_change_in_the_largest_principal_value_percent": 9}, "PBEsol": {"overlap_of_the_atoms'_spins": 0.9, "shells_with_the_same_sign_of_a": "8 of 8", "same_strongest_shell": true, "mean_change_in_the_largest_principal_value_percent": 21}}, "host_crystal": {"space_group": "P6_3mc", "primitive_cell_Å": ["3.0779 0.0000 0.0000", "-1.5390 2.6655 0.0000", "0.0000 0.0000 10.0772"], "supercell_matrix": [[0, 4, 0], [2, -1, -1], [-5, -2, 0]], "nearest_image_Å": 12.3}, "run_times": ["a rough start in PBEsol or PBEsol+U, an HSE06 relaxation, and the couplings in HSE06 and then in the three other methods, and in PBEsol on a mesh, in VASP (161 atoms): 3,339 s on 16 vCPUs (AMD EPYC)."]}